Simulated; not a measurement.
{"formula": "CaY2HfO6", "space_group": "R3", "property": "dielectric response", "method": {"name": "r²SCAN perturbation theory, at 0 K", "program": "dft", "known_error": "In our tests against measurements, in r²SCAN, electronic permittivities under 5, in transition metals' compounds, were typically 10% off (4 crystals), and static ones under 20 were 4% off (85, mostly measured at room temperature)."}, "notes": ["The indices and the reflectance, at normal incidence, hold well below the gap and above the vibrations, and the polarisability is by Clausius and Mossotti's relation. A single permittivity is a mean over directions, and the single index and the reflectance follow from the mean electronic permittivity. The principal indices are listed lowest first, and the birefringence is their spread.", "Tensors have x along a and y in the plane of a and b, and a Born tensor is that of the atom at its site's listed position, with a row for each direction of the field. An element's sites are numbered in the structure's order.", "The listed frequencies are harmonic, at Γ and transverse, with each degenerate set given once. Stability away from Γ wasn't calculated.", "The static permittivity is for a cell that keeps its shape, so it leaves out any part from a piezoelectric strain.", "The values leave out spin–orbit coupling.", "The remaining notes are on the crystal's structure and ground state.", "The gap in r²SCAN is typically 20 to 30% too narrow, by our tests."], "structure": {"cell": {"a": 5.692, "c": 14.922}, "sites": [["Ca", "3a", 0, 0, 0], ["Y", "3a", 0, 0, 0.2186], ["Y", "3a", 0, 0, 0.7212], ["Hf", "3a", 0, 0, 0.5093], ["O", "9b", 0.0073, 0.3699, 0.7803], ["O", "9b", 0.0584, 0.6732, 0.2733]], "relaxed_in": "r²SCAN", "starting_structure": "a calculated one from the Alexandria database"}, "values": {"static_permittivity": 14.4, "electronic_permittivity": 3.81, "ionic_permittivity": 10.6, "refractive_index": 1.95, "principal_refractive_indices": [1.917, 1.969, 1.969], "birefringence": 0.052, "reflectance_below_the_gap": 0.104, "electronic_polarisability_Å3_per_formula_unit": 16.1, "static_permittivity_tensor": [[14.2, 0, 0], [0, 14.2, 0], [0, 0, 14.7]], "electronic_permittivity_tensor": [[3.88, 0, 0], [0, 3.88, 0], [0, 0, 3.67]], "born_charges_e": [{"site": "Ca", "mean": 2.5, "tensor": [[2.55, 0.1, 0], [-0.1, 2.55, 0], [0, 0, 2.39]]}, {"site": "Y1", "mean": 3.71, "tensor": [[4.06, -0.16, 0], [0.16, 4.06, 0], [0, 0, 3.03]]}, {"site": "Y2", "mean": 3.87, "tensor": [[3.76, -0.06, 0], [0.06, 3.76, 0], [0, 0, 4.09]]}, {"site": "Hf", "mean": 4.72, "tensor": [[4.88, 0.16, 0], [-0.16, 4.88, 0], [0, 0, 4.41]]}, {"site": "O1", "mean": -2.47, "tensor": [[-2.93, -0.07, 0.64], [-0.07, -2.27, -0.38], [0.8, -0.43, -2.2]]}, {"site": "O2", "mean": -2.47, "tensor": [[-2.88, 0.3, 0.13], [0.32, -2.08, 0.36], [0.09, 0.38, -2.44]]}], "infrared_active_frequencies_cm-1": [141, 173, 211, 217, 246, 252, 272, 289, 304, 328, 376, 386, 422, 449, 475, 508, 586, 644], "permittivity_that_each_adds": [0.02, 0.08, 0.1, 0.07, 1.91, 0.17, 0.79, 0.85, 3.57, 0.0, 1.48, 0.61, 0.53, 0.19, 0.12, 0.06, 0.0, 0.0], "other_optical_frequencies_cm-1": [], "highest_polar_longitudinal_frequency_cm-1": 652}, "ground_state": {"method": "r²SCAN", "program": "dft", "energy_above_hull_meV_per_atom": 49, "magnetic_order": "none"}, "notes_on_the_results": {"notes": ["Of the 10.6 that the ions add to the mean permittivity, 3.57 comes from the vibration at 304 cm⁻¹ (kinetic energy 82% O), 1.91 from that at 246 cm⁻¹ (38% Ca, 38% O and 24% Y) and 1.48 from that at 376 cm⁻¹ (93% O). The polar vibrations' mean frequency, weighted by what each adds and taken over inverse squares, is 297 cm⁻¹.", "The lowest optical vibration's kinetic energy is 58% Y, 29% Hf and 11% Ca, and the highest one's 100% O."]}, "run_times": {"this_property": ["r²SCAN DFPT Γ-point phonons, permittivity and Born charges with their ground state (10 atoms, 4×4×4 k-mesh, further k-points of its own for the field's response): 23 s on 16 vCPUs (Intel Xeon)."]}}